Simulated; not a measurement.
{"material": "A free film of monoclinic (P2₁/c) ZrO2 with (-111) faces, 6 layers of cations thick, at its crystal's own lattice, bare, doped with 1 × (1 Ti for Zr) in the cell", "series": ["A free film of a compound in the phase monoclinic (P2₁/c) with (-111) faces, 6 layers of cations thick, at its crystal's own lattice, bare, doped with 1 × (1 Ti for the host's cation) in the cell. What changes is the compound.", "A free film of monoclinic (P2₁/c) ZrO2 with (-111) faces, 6 layers of cations thick, at its crystal's own lattice, bare, doped with 1 × (a dopant's neutral group) in the cell. What changes is the dopant.", "A free film of monoclinic (P2₁/c) ZrO2 with (-111) faces, 6 layers of cations thick, at its crystal's own lattice, with both faces ended alike, doped with 1 × (1 Ti for Zr) in the cell. What changes is the ending.", "A free film of ZrO2, 6 layers of cations thick, with 4 in each, at its crystal's own lattice, doped with 1 × (1 Ti for Zr) in the cell. What changes is the phase and its face."], "method": "Plane-wave PAW DFT in VASP 6.6.1, with static nuclei and a 600 eV cutoff, on a neutral periodic film of Zr23TiO48 with 14 Å of vacuum and a dipole correction. It was cut from the crystal's r²SCAN+rVV10 structure (indexed on a cell of 5.130, 5.234 and 5.291 Å at 90.0°, 99.1° and 90.0°), with a face of 6.760 × 7.328 Å at 63.6°. Energies are on a 1×2 k-mesh that is shifted off Γ. Levels are on a 2×2 one with Γ, which can miss a band's edge, and so are HSE06's energies, as differences from r²SCAN+rVV10's. One-shot HSE06 is HSE06's energy and levels on r²SCAN+rVV10's orbitals, without self-consistency. There is no vibrational energy, substrate or electrode. The cell has 24 cation sites, 4 in each layer, so the dopants aren't dilute. At each depth the learned potential PET-MAD, with an electrostatic term of ours, searched their sites and surroundings, from the undoped film's r²SCAN+rVV10 structure. The dopants stay in the named layers of cations, or for an anion beside them, and anything that only balances their charge may lie about a layer further. The middle is only 2 layers under a face's, so it isn't the bulk. It is both central layers, which dopants may share, so the sign of the vacuum's step there can depend on which the search took. r²SCAN+rVV10 relaxed the lowest few, with every atom free and steps from PET-MAD, and the other functionals' values are single points on the lowest that keeps the phase, or failing that the lowest. For the solution energy the undoped film takes up 1 cation of rutile TiO2 and gives off 1 cation of monoclinic ZrO2. By our own mark, a doped film keeps its phase if the bonds of the half of its cations that lie furthest from the dopants are, as vectors, within 0.16 Å of the undoped film's on average.", "known_errors": ["r²SCAN+rVV10's segregation energies, against 4 estimated from annealed surfaces (Y in ZrO2 and Al2O3, Ca in MgO and Mg in Al2O3): 143% off on average (our mark is 50%), and 3 are too large in size; 4 of 4 have the right sign. This missed our marks. Their trends across dopants, and the solution energies, are unchecked.", "The crystals' ionisation energies in HSE06, one-shot or self-consistent, against 9 from photoemission on oxides and GaN: 7% off on average (our mark is 10%), and 3 are too large in size; the changes between them are 71% off (mark 50%), and 24 of 27 go the right way. This missed our marks.", "A search with twice the effort, from another seed, found a lower form, by over 0.05 eV a cell, in 3 of 35 of the dopants' depths that keep their phase. The largest gain was 1.05 eV a cell, or 70% of their mean solution energy.", "In PBEsol, Quantum ESPRESSO's energies for each area differ from VASP's by 1.1% on average, in 82 of our bare films.", "On average over the 319 of our bare ZrO2 films that had both, one-shot HSE06 differs from self-consistent HSE06 by 0.2% in the energy for each area, +0.05 eV (+0.6%) in the ionisation energy and +0.12 eV (+2.4%) in the gap.", "A dopant's own empty level may be further off. One-shot gaps are wider than self-consistent ones by 10% in TiO2, 32% in CeO2, and within 5% of them in our other compounds that had both.", "A doped film often has several nearly tied forms, and which is lowest can change the vacuum's step by 1 eV, or as much as its whole size."], "thickness_at_the_crystal's_density_nm": 1.9, "segregation_energy_eV_per_Ti": {"about": "The film's energy with the dopants there, over that with them in its middle.", "in the top layer": {"r²SCAN+rVV10": -0.168, "r²SCAN": -0.172, "PBEsol": -0.18, "LDA": -0.17, "one-shot HSE06": -0.228, "methods_agree_on_the_sign": "yes"}, "in the second layer": {"r²SCAN+rVV10": 0.004, "r²SCAN": 0.007, "PBEsol": 0.009, "LDA": 0.006, "one-shot HSE06": 0.007, "methods_agree_on_the_sign": "too close to tell"}}, "about_the_edges": "Against the vacuum beside each face. The film's own edges are its last filled and first empty levels, wherever in the film they lie.", "the_undoped_film's_own_edges_eV": {"r²SCAN+rVV10": {"top": {"ionisation_energy": 6.85, "electron_affinity": 2.96}, "bottom": {"ionisation_energy": 6.85, "electron_affinity": 2.95}, "gap": 3.89}, "one-shot HSE06": {"top": {"ionisation_energy": 7.6, "electron_affinity": 2.52}, "bottom": {"ionisation_energy": 7.59, "electron_affinity": 2.52}, "gap": 5.08}}, "about_the_sites": "Coordinations are Hoppe's effective ones, with their weighted bond lengths, and charges are Bader's.", "with_the_dopants": {"in the top layer": {"search": "PET-MAD relaxed 178 starts, of which 0 left the phase, and r²SCAN+rVV10 relaxed 3. Of PET-MAD's starts, 4 came from the forms that like dopants or hosts take. The others ended +0.02 and +0.06 eV from this one.", "r²SCAN+rVV10_change_in_the_bonds_far_from_them_A": 0.0, "that_change_in_each_layer_from_the_top_A": [0.15, 0.03, 0.01, 0.01, 0.0, 0.0], "solution_energy_eV_per_Ti": {"r²SCAN+rVV10": 0.226, "r²SCAN": 0.215, "PBEsol": 0.169, "LDA": 0.236, "one-shot HSE06": 0.221, "methods_agree_on_the_sign": "yes"}, "change_from_the_undoped_film_in_the_top's_vacuum_over_the_bottom's_eV": {"r²SCAN+rVV10": 0.2, "r²SCAN": 0.21, "PBEsol": 0.19, "LDA": 0.19}, "the_film's_own_edges_eV": {"r²SCAN+rVV10": {"top": {"ionisation_energy": 7.05, "electron_affinity": 3.52}, "bottom": {"ionisation_energy": 6.85, "electron_affinity": 3.31}, "gap": 3.54}, "one-shot HSE06": {"top": {"ionisation_energy": 7.8, "electron_affinity": 2.69}, "bottom": {"ionisation_energy": 7.6, "electron_affinity": 2.48}, "gap": 5.11}}, "r²SCAN+rVV10_sites": [{"what": "Ti", "depth_under_the_top_layer_A": -0.26, "coordination": 3.1, "bond_A": 1.83, "bader_charge_e": 2.25}]}, "in the second layer": {"search": "PET-MAD relaxed 180 starts, of which 0 left the phase, and r²SCAN+rVV10 relaxed 2. Of PET-MAD's starts, 6 came from the forms that like dopants or hosts take. The others ended +0.03 eV from this one.", "r²SCAN+rVV10_change_in_the_bonds_far_from_them_A": 0.01, "that_change_in_each_layer_from_the_top_A": [0.06, 0.1, 0.03, 0.01, 0.0, 0.0], "solution_energy_eV_per_Ti": {"r²SCAN+rVV10": 0.398, "r²SCAN": 0.394, "PBEsol": 0.358, "LDA": 0.411, "one-shot HSE06": 0.456, "methods_agree_on_the_sign": "yes"}, "change_from_the_undoped_film_in_the_top's_vacuum_over_the_bottom's_eV": {"r²SCAN+rVV10": 0.03, "r²SCAN": 0.03, "PBEsol": 0.03, "LDA": 0.03}, "the_film's_own_edges_eV": {"r²SCAN+rVV10": {"top": {"ionisation_energy": 6.82, "electron_affinity": 3.65}, "bottom": {"ionisation_energy": 6.79, "electron_affinity": 3.62}, "gap": 3.17}, "one-shot HSE06": {"top": {"ionisation_energy": 7.57, "electron_affinity": 2.68}, "bottom": {"ionisation_energy": 7.54, "electron_affinity": 2.65}, "gap": 4.88}}, "r²SCAN+rVV10_sites": [{"what": "Ti", "depth_under_the_top_layer_A": 2.82, "coordination": 5.4, "bond_A": 1.995, "bader_charge_e": 2.33}]}, "in the middle": {"search": "PET-MAD relaxed 181 starts, of which 0 left the phase, and r²SCAN+rVV10 relaxed 2. Of PET-MAD's starts, 7 came from the forms that like dopants or hosts take. The others ended +0.04 eV from this one.", "r²SCAN+rVV10_change_in_the_bonds_far_from_them_A": 0.01, "that_change_in_each_layer_from_the_top_A": [0.0, 0.01, 0.02, 0.09, 0.04, 0.03], "solution_energy_eV_per_Ti": {"r²SCAN+rVV10": 0.394, "r²SCAN": 0.387, "PBEsol": 0.349, "LDA": 0.405, "one-shot HSE06": 0.45, "methods_agree_on_the_sign": "yes"}, "change_from_the_undoped_film_in_the_top's_vacuum_over_the_bottom's_eV": {"r²SCAN+rVV10": -0.08, "r²SCAN": -0.08, "PBEsol": -0.08, "LDA": -0.08}, "the_film's_own_edges_eV": {"r²SCAN+rVV10": {"top": {"ionisation_energy": 6.77, "electron_affinity": 3.66}, "bottom": {"ionisation_energy": 6.85, "electron_affinity": 3.73}, "gap": 3.11}, "one-shot HSE06": {"top": {"ionisation_energy": 7.52, "electron_affinity": 2.69}, "bottom": {"ionisation_energy": 7.6, "electron_affinity": 2.77}, "gap": 4.83}}, "r²SCAN+rVV10_sites": [{"what": "Ti", "depth_under_the_top_layer_A": 9.8, "coordination": 5.4, "bond_A": 1.995, "bader_charge_e": 2.33}]}}, "r²SCAN+rVV10_structure_with_the_dopants_in_the_top_layer": {"cell_A": [[6.76, 0.0, 0.0], [3.255, 6.566, 0.0], [0.0, 0.0, 32.2]], "fractional_positions": {"O": "0.4453 0.8587 0.7834; 0.8448 0.9908 0.7707; 0.3959 0.4841 0.7677; 0.8225 0.5295 0.7524; 0.0901 0.1573 0.7522; 0.4910 0.1685 0.7237; 0.0492 0.7015 0.7187; 0.4000 0.8224 0.7081; 0.7800 0.2511 0.6874; 0.1454 0.3581 0.6757; 0.7014 0.8746 0.6704; 0.3869 0.5260 0.6536; 0.1084 0.9058 0.6424; 0.7932 0.5499 0.6274; 0.3512 0.0742 0.6216; 0.7148 0.1899 0.6101; 0.0902 0.6048 0.5886; 0.4487 0.7265 0.5771; 0.0089 0.2485 0.5709; 0.6905 0.8966 0.5563; 0.4140 0.2719 0.5438; 0.0966 0.9197 0.5292; 0.6563 0.4419 0.5233; 0.0134 0.5649 0.5114; 0.3964 0.9703 0.4903; 0.7533 0.0932 0.4785; 0.3131 0.6161 0.4726; 0.9953 0.2639 0.4582; 0.7185 0.6387 0.4451; 0.4011 0.2869 0.4310; 0.9606 0.8090 0.4247; 0.3179 0.9333 0.4130; 0.6977 0.3404 0.3918; 0.0604 0.4589 0.3803; 0.6166 0.9856 0.3741; 0.3022 0.6300 0.3603; 0.0230 0.0084 0.3470; 0.7099 0.6556 0.3326; 0.2645 0.1792 0.3258; 0.6235 0.2909 0.3138; 0.0131 0.7043 0.2942; 0.3652 0.8338 0.2833; 0.9194 0.3582 0.2772; 0.5962 0.0024 0.2527; 0.3278 0.3651 0.2448; 0.0291 0.0320 0.2334; 0.5630 0.5433 0.2302; 0.9415 0.6754 0.2166", "Ti": "0.2203 0.8713 0.7541", "Zr": "0.7239 0.2859 0.7492; 0.1735 0.4020 0.7409; 0.6884 0.8407 0.7400; 0.5076 0.2141 0.6589; 0.0281 0.6693 0.6519; 0.4661 0.7640 0.6455; 0.9906 0.2147 0.6375; 0.8109 0.5863 0.5608; 0.3352 0.0332 0.5524; 0.7705 0.1345 0.5474; 0.2940 0.5827 0.5397; 0.1153 0.9529 0.4620; 0.6394 0.4006 0.4544; 0.0744 0.5023 0.4493; 0.5988 0.9492 0.4409; 0.4186 0.3210 0.3645; 0.9439 0.7698 0.3560; 0.3836 0.8650 0.3500; 0.9014 0.3214 0.3428; 0.2425 0.1374 0.2612; 0.7326 0.6876 0.2609; 0.6830 0.2457 0.2525; 0.1965 0.6891 0.2441"}}, "run_times": ["a crystal's r²SCAN+rVV10 relaxation in VASP, with steps from PET-MAD (12 atoms): 274 s on 16 vCPUs (AMD EPYC).", "a search of the faces with the learned potential PET-MAD, 2 runs (72 atoms): 107 to 313 s each on 16 vCPUs (Intel Xeon).", "a film's r²SCAN+rVV10 relaxation in VASP, with steps from PET-MAD, 8 runs (72 atoms): 894 to 1,725 s each on 16 vCPUs (AMD EPYC, Intel Xeon).", "a search of the dopants' sites with the learned potential PET-MAD, 6 runs (72 atoms): 108 to 208 s each on 32 vCPUs (AMD EPYC, Intel Xeon).", "a search of the dopants' sites with the learned potential PET-MAD, 5 runs (72 atoms): 23 to 136 s each on 8 vCPUs (AMD EPYC, Intel Xeon).", "a film's single points in VASP, in r²SCAN+rVV10, r²SCAN, PBEsol and the LDA, with Bader's charges by critic2, 4 runs (72 atoms): 1,437 to 1,844 s each on 16 vCPUs (AMD EPYC, Intel Xeon).", "a film's one-shot HSE06 single point in VASP, after one in r²SCAN+rVV10, 4 runs (72 atoms): 1,086 to 2,231 s each on 32 vCPUs (AMD EPYC, Intel Xeon).", "a crystal's single points in VASP, in r²SCAN+rVV10, r²SCAN, PBEsol and the LDA, with Bader's charges by critic2, 2 runs (6 to 12 atoms): 170 to 253 s each on 8 vCPUs (AMD EPYC).", "a crystal's one-shot HSE06 single point in VASP, after one in r²SCAN+rVV10, 3 runs (6 to 12 atoms): 197 to 276 s each on 8 vCPUs (AMD EPYC).", "a crystal's r²SCAN+rVV10 relaxation in VASP, with steps from PET-MAD (6 atoms): 218 s on 8 vCPUs (AMD EPYC).", "a crystal's single points in VASP, in r²SCAN+rVV10, r²SCAN, PBEsol and the LDA, with Bader's charges by critic2 (12 atoms): 179 s on 16 vCPUs (AMD EPYC)."]}